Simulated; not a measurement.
{"material": "amorphous SiO₂/largely crystalline HfO₂ with an oxide layer of 75% Li and 25% Eu", "family": "dipole layers between amorphous silica and largely crystalline hafnia", "design": {"dopant": "Li", "codopant": "Eu", "share": 25}, "added_cations_1e14_per_cm2": {"Eu": 1.81, "Li": 5.44}, "method": "Learned potentials made this structure. NEP89 quenched the two films, and PET-MAD relaxed them, and then, with every mass set to 25 u, melted the middle of the stack at 5000 K, held it at 3200 K for 4.5 ps, cooled it to 1400 K in 9 ps and then to 100 K, and relaxed it. r²SCAN in VASP at 420 eV (PAW, Γ point, dipole correction) then relaxed it for up to 12 steps, towards 0.12 eV/Å. Atoms tagged 0 stayed where the potentials put them, and those tagged 2 moved as one body. A threshold shift is the vacuum step of a blank, which is the same stack with a layer of HfO₂, less this stack's. The learned potential is poor for open 4f shells, so it melted Y in place of Eu, and only the DFT relaxation tells the two apart. There Eu is trivalent, with its 4f electrons held in the core, so their levels are left out of the gap. Our DFT code has no PAW file of Eu, Gd or Yb with 4f in the core, so VASP calculated these cells. The undoped ones are our DFT code's.", "check_against_measurements": "This method missed its check: for six elements, differences between mean shifts were 0.32 V off, where 0.25 was allowed and predicting no change gives 0.44. That supports a large change's direction, and not its size. The other quantities are unchecked. No measured shift was compared for Eu. No measured shift was compared for Li.", "limits": "There is no silicon channel, gate metal or fixed charge, and the layer was put at the interface by hand. The potentials have no explicit long-range electrostatics. PET-MAD's energies favour large dipoles more than r²SCAN's do, so it probably exaggerates differences between layers. The slab's free faces can set its gap. The melt's height is fixed by an assumed volume for each oxide, which the added thickness mostly repeats.", "note": "This is one small glass. Its step scatters from glass to glass by 0.6 to 1.2 V, depending on the layer, so only the mean of many is a prediction. A state's shares are of its weight inside VASP's PAW spheres, and another division would give other shares.", "zero_of_the_shifts": "The blank only adds HfO₂ to HfO₂, which should shift nothing, yet its vacuum step lies 0.26 ± 0.05 V from that of the stack with no layer, for an unknown cause. So the zero of these shifts is unsure by about that much, and those from the blank were mostly more negative than the measured ones.", "threshold_shift_of_all_cells_V": {"mean": -0.708, "standard_error": 0.075, "cells": 128, "mean_from_the_stack_with_no_layer": -0.443}, "r2SCAN": {"vacuum_step_hafnia_less_silica_eV": -0.551, "slab_gap_eV": 4.303, "highest_filled_state_shares": {"Si": 0.0, "O": 0.94, "Hf": 0.06, "Eu": 0.0, "Li": 0.0}, "lowest_empty_state_shares": {"Si": 0.26, "O": 0.43, "Hf": 0.24, "Eu": 0.06, "Li": 0.01}, "threshold_shift_V": -1.531, "largest_force_left_eV_per_angstrom": 0.084, "dopants": {"Eu": {"effective_coordination_number": 5.33, "oxygen_bond_angstrom": 2.295, "share_of_its_oxygens_on_Si": 0.6, "share_of_its_oxygens_on_Hf": 0.6}, "Li": {"effective_coordination_number": 3.42, "oxygen_bond_angstrom": 2.016, "share_of_its_oxygens_on_Si": 0.42, "share_of_its_oxygens_on_Hf": 0.63}}, "Si_O_Si_bridges": 41, "oxygens_on_one_Si": 14, "O_O_bonds": 0}, "structure_from_the_learned_potentials": {"cell_angstrom": [10.5, 10.5, 28.0], "elements": "Si Si Si O O Si O Si O O O O O Si O Si O Si O O O Si O O Si O O O O O Si Si Si O Si Si O Si O O O O Si O Si O O O O O Si Si O O O Si Si O O O Si O O Si O O O O O O O O Hf O O O Hf O O O O O O O O O O O Hf Hf O O O O Hf O Hf Hf Hf Hf Hf O O O O Hf O Hf O Hf Hf O O O O Hf O O Hf O Hf Hf Hf O O Hf Hf O Hf Hf O O O O Hf O O O O O O O O O O Eu Li O O O Li Li Li Li Eu O O Li", "tags": "10000010011110101010001000001111110011000001101000111111111011110110100012221221221222211111122111212121121212221121112221122111221221211122122111111111111111", "positions_angstrom": [[10.038, 0.334, 10.282], [4.351, 6.326, 8.88], [2.448, 8.462, 8.031], [2.838, 4.144, 6.191], [7.627, 9.33, 5.333], [5.653, 1.527, 7.781], [4.955, 0.902, 9.072], [7.677, 0.293, 6.028], [6.146, 0.677, 6.461], [10.332, 6.908, 10.524], [6.539, 8.658, 14.817], [3.837, 6.401, 10.379], [9.973, 9.401, 9.408], [7.079, 5.138, 6.134], [9.67, 8.694, 14.087], [1.261, 4.443, 6.441], [1.63, 3.937, 10.369], [0.442, 7.311, 6.382], [4.114, 7.75, 15.462], [1.574, 8.473, 6.648], [0.241, 3.421, 5.64], [9.214, 2.897, 5.956], [10.064, 1.34, 18.936], [8.537, 1.519, 5.297], [8.112, 7.9, 5.964], [5.745, 7.101, 8.722], [7.882, 7.853, 7.584], [10.353, 6.924, 7.833], [10.267, 10.346, 11.815], [5.876, 6.126, 14.133], [0.03, 7.875, 9.223], [3.674, 1.274, 12.013], [0.334, 9.523, 13.163], [3.09, 0.489, 13.301], [7.291, 6.694, 8.574], [4.309, 4.074, 6.87], [0.338, 6.133, 14.31], [9.517, 7.013, 14.098], [3.362, 9.729, 8.379], [4.557, 2.524, 7.182], [8.149, 4.062, 5.572], [8.451, 0.153, 7.446], [8.473, 1.536, 8.314], [2.526, 1.98, 8.59], [3.365, 0.671, 9.163], [7.405, 5.312, 7.725], [1.606, 8.186, 9.388], [3.285, 7.091, 7.946], [7.002, 2.208, 8.384], [9.685, 7.836, 5.529], [5.331, 7.671, 14.358], [8.999, 6.232, 11.182], [7.887, 6.614, 10.069], [4.61, 7.908, 12.923], [9.185, 4.655, 11.374], [1.994, 3.918, 11.941], [2.109, 0.981, 14.546], [0.456, 1.656, 9.778], [1.842, 2.552, 14.567], [4.376, 4.826, 8.304], [9.445, 3.649, 12.637], [8.639, 1.035, 9.853], [10.463, 2.949, 16.682], [1.311, 2.978, 9.111], [0.984, 4.418, 8.061], [3.012, 0.48, 10.737], [2.532, 5.32, 12.491], [9.368, 2.627, 7.554], [0.59, 3.555, 12.725], [7.318, 6.586, 5.399], [1.026, 5.926, 5.803], [5.529, 4.662, 5.944], [0.569, 9.867, 18.48], [3.712, 6.488, 20.88], [6.199, 1.241, 22.64], [3.712, 9.987, 20.882], [6.452, 3.191, 18.516], [6.241, 6.488, 20.683], [0.994, 6.484, 20.704], [9.161, 4.143, 14.172], [6.198, 4.739, 22.637], [3.399, 1.234, 22.7], [2.684, 3.371, 17.937], [8.639, 8.235, 22.703], [0.953, 4.734, 22.66], [6.199, 8.244, 22.633], [8.968, 2.981, 20.888], [7.626, 3.026, 16.767], [6.285, 10.13, 18.484], [3.709, 8.274, 17.312], [8.544, 6.841, 15.402], [0.026, 4.733, 19.046], [3.17, 2.813, 12.083], [6.241, 9.994, 20.679], [2.25, 6.485, 22.283], [6.074, 4.238, 11.526], [0.864, 2.992, 18.59], [0.729, 4.073, 15.077], [10.086, 1.232, 21.183], [6.591, 2.625, 12.366], [7.492, 9.986, 22.268], [1.928, 8.922, 17.481], [0.995, 9.986, 20.702], [4.705, 10.114, 17.299], [7.333, 8.239, 17.763], [2.25, 2.983, 22.283], [1.465, 8.464, 12.792], [10.083, 4.732, 21.186], [10.236, 8.174, 19.099], [7.491, 6.485, 22.27], [2.25, 9.985, 22.284], [8.968, 9.983, 20.886], [9.708, 10.08, 16.905], [1.984, 1.013, 18.597], [6.243, 2.984, 20.68], [8.824, 1.457, 17.254], [5.009, 2.941, 16.982], [6.329, 3.102, 14.21], [7.491, 2.982, 22.269], [3.399, 8.235, 22.699], [4.83, 4.737, 21.164], [3.791, 4.839, 17.081], [6.296, 6.422, 18.548], [0.996, 2.979, 20.701], [3.714, 2.986, 20.884], [8.097, 8.88, 16.028], [3.601, 1.429, 17.57], [2.366, 4.962, 15.69], [4.829, 8.239, 21.162], [4.831, 1.237, 21.163], [0.73, 0.181, 14.237], [0.954, 8.236, 22.66], [8.637, 4.732, 22.701], [5.076, 8.229, 18.988], [10.084, 8.235, 21.185], [7.498, 1.355, 18.766], [5.034, 1.317, 19.074], [7.27, 0.208, 16.537], [0.955, 1.236, 22.66], [8.641, 1.231, 22.702], [8.585, 2.346, 12.336], [8.969, 6.484, 20.891], [3.398, 4.736, 22.698], [2.87, 0.649, 15.888], [5.036, 4.732, 19.037], [7.21, 4.797, 15.31], [3.219, 9.08, 12.703], [5.668, 5.749, 16.767], [3.129, 6.457, 17.98], [8.732, 6.808, 12.66], [9.31, 6.178, 18.855], [1.42, 6.512, 18.917], [2.029, 6.799, 10.949], [6.231, 1.96, 15.711], [4.747, 5.751, 12.212], [5.258, 1.198, 11.998], [7.634, 5.002, 18.618], [1.998, 6.815, 13.836]]}, "structure_after_r2SCAN": {"cell_angstrom": [10.5, 10.5, 28.0], "elements": "Si Si Si O O Si O Si O O O O O Si O Si O Si O O O Si O O Si O O O O O Si Si Si O Si Si O Si O O O O Si O Si O O O O O Si Si O O O Si Si O O O Si O O Si O O O O O O O O Hf O O O Hf O O O O O O O O O O O Hf Hf O O O O Hf O Hf Hf Hf Hf Hf O O O O Hf O Hf O Hf Hf O O O O Hf O O Hf O Hf Hf Hf O O Hf Hf O Hf Hf O O O O Hf O O O O O O O O O O Eu Li O O O Li Li Li Li Eu O O Li", "tags": "10000010011110101010001000001111110011000001101000111111111011110110100012221221221222211111122111212121121212221121112221122111221221211122122111111111111111", "positions_angstrom": [[10.066, 0.332, 10.211], [4.351, 6.326, 8.88], [2.448, 8.462, 8.031], [2.838, 4.144, 6.191], [7.627, 9.33, 5.333], [5.653, 1.527, 7.781], [4.963, 0.883, 9.059], [7.677, 0.293, 6.028], [6.146, 0.677, 6.461], [10.297, 7.008, 10.554], [6.574, 8.756, 14.788], [3.834, 6.419, 10.376], [9.99, 9.429, 9.304], [7.079, 5.138, 6.134], [9.762, 8.754, 13.971], [1.261, 4.443, 6.441], [1.639, 3.906, 10.364], [0.442, 7.311, 6.382], [4.062, 7.967, 15.274], [1.574, 8.473, 6.648], [0.241, 3.421, 5.64], [9.214, 2.897, 5.956], [10.03, 1.485, 18.845], [8.537, 1.519, 5.297], [8.112, 7.9, 5.964], [5.745, 7.101, 8.722], [7.882, 7.853, 7.584], [10.353, 6.924, 7.833], [10.341, 10.322, 11.718], [5.878, 6.231, 14.136], [0.037, 7.89, 9.214], [3.751, 1.364, 11.978], [0.436, 9.553, 13.068], [3.22, 0.598, 13.302], [7.291, 6.694, 8.574], [4.309, 4.074, 6.87], [0.34, 6.195, 14.278], [9.54, 7.1, 14.065], [3.362, 9.729, 8.379], [4.557, 2.524, 7.182], [8.149, 4.062, 5.572], [8.451, 0.153, 7.446], [8.473, 1.536, 8.314], [2.541, 1.989, 8.561], [3.368, 0.679, 9.152], [7.405, 5.312, 7.725], [1.613, 8.2, 9.391], [3.285, 7.091, 7.946], [7.002, 2.208, 8.384], [9.685, 7.836, 5.529], [5.369, 7.797, 14.267], [8.996, 6.264, 11.19], [7.885, 6.597, 10.064], [4.765, 7.997, 12.776], [9.281, 4.699, 11.375], [2.034, 3.977, 11.923], [2.168, 1.054, 14.501], [0.457, 1.653, 9.69], [1.939, 2.632, 14.59], [4.376, 4.826, 8.304], [9.509, 3.678, 12.627], [8.646, 1.033, 9.851], [10.435, 3.065, 16.594], [1.323, 2.982, 9.091], [0.984, 4.418, 8.061], [3.03, 0.568, 10.736], [2.529, 5.381, 12.496], [9.368, 2.627, 7.554], [0.652, 3.557, 12.731], [7.318, 6.586, 5.399], [1.026, 5.926, 5.803], [5.529, 4.662, 5.944], [0.56, 10.026, 18.398], [3.663, 6.637, 20.765], [6.15, 1.391, 22.524], [3.663, 10.137, 20.767], [6.384, 3.294, 18.426], [6.193, 6.638, 20.568], [0.946, 6.633, 20.589], [9.214, 4.18, 14.152], [6.15, 4.889, 22.522], [3.351, 1.384, 22.585], [2.628, 3.511, 17.81], [8.59, 8.385, 22.588], [0.905, 4.884, 22.545], [6.15, 8.394, 22.518], [8.92, 3.13, 20.773], [7.573, 3.088, 16.708], [6.255, 10.261, 18.396], [3.696, 8.431, 17.168], [8.592, 6.987, 15.397], [-0.052, 4.856, 18.94], [3.266, 2.916, 12.063], [6.192, 10.144, 20.564], [2.202, 6.635, 22.168], [6.246, 4.273, 11.415], [0.822, 3.139, 18.5], [0.762, 4.137, 15.012], [10.038, 1.382, 21.068], [6.68, 2.67, 12.302], [7.443, 10.136, 22.152], [1.924, 9.041, 17.466], [0.947, 10.136, 20.587], [4.692, 10.262, 17.222], [7.309, 8.373, 17.72], [2.202, 3.133, 22.168], [1.598, 8.504, 12.73], [10.035, 4.882, 21.07], [10.202, 8.338, 18.992], [7.443, 6.635, 22.155], [2.202, 10.135, 22.169], [8.92, 10.133, 20.771], [9.702, 10.213, 16.823], [1.951, 1.176, 18.505], [6.195, 3.134, 20.565], [8.79, 1.569, 17.191], [4.969, 3.093, 16.878], [6.346, 3.223, 14.106], [7.443, 3.132, 22.154], [3.35, 8.385, 22.584], [4.781, 4.887, 21.049], [3.743, 4.995, 17.004], [6.23, 6.568, 18.459], [0.947, 3.129, 20.586], [3.666, 3.136, 20.769], [8.107, 8.993, 16.015], [3.558, 1.577, 17.476], [2.385, 5.118, 15.553], [4.78, 8.388, 21.046], [4.783, 1.387, 21.048], [0.812, 0.262, 14.092], [0.906, 8.386, 22.545], [8.589, 4.882, 22.586], [5.019, 8.368, 18.872], [10.036, 8.385, 21.07], [7.458, 1.468, 18.7], [4.986, 1.482, 18.962], [7.262, 0.31, 16.479], [0.907, 1.386, 22.545], [8.593, 1.381, 22.587], [8.665, 2.365, 12.321], [8.92, 6.634, 20.776], [3.349, 4.886, 22.583], [2.832, 0.636, 15.871], [4.993, 4.866, 18.933], [7.244, 4.926, 15.338], [3.355, 9.165, 12.83], [5.551, 5.988, 16.69], [3.084, 6.627, 17.84], [8.689, 6.819, 12.674], [9.267, 6.344, 18.73], [1.369, 6.824, 18.782], [2.115, 7.151, 11.194], [6.2, 2.069, 15.62], [4.809, 5.712, 12.2], [5.334, 1.278, 11.909], [7.554, 5.14, 18.4], [2.111, 6.766, 14.019]]}, "run_times": ["melt and quench of 2 cells with the learned potential PET-MAD, 64 runs (158 atoms): 2,385 to 8,023 s each on 4 vCPUs (AMD EPYC, Intel Xeon).", "r²SCAN relaxation in VASP, 128 runs (158 atoms): 841 to 3,343 s each on 16 vCPUs (AMD EPYC, Intel Xeon).", "HSE06 single point in VASP, 4 runs (158 atoms): 1,158 to 1,667 s each on 16 vCPUs (AMD EPYC, Intel Xeon)."]}